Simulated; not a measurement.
{"formula": "Cs2TlAgBr6", "space_group": "Fm-3m", "property": "relaxed structure and ground state", "method": {"name": "vdW-DF-cx", "program": "VASP 6.6.1", "in_general": "The crystal is relaxed with density functional theory in VASP, a plane-wave PAW code, using vdW-DF-cx, a nonlocal van der Waals functional, with spin. DFT starts from a learned potential's guess (PET-MAD or PET-OMat) where that lies near the starting structure, and from the starting structure too where the guess goes far. A few collinear magnetic orders are tried wherever a moment survives, and the relaxation keeps the starting symmetry unless such an order lowers it. All this is at 0 K, for perfectly ordered crystals, without zero-point energy, spin–orbit coupling or a Hubbard U. VASP gives the energies, forces and stresses, and our own optimiser moves the atoms and the cell, with the stress corrected for the finite cutoff."}, "values": {"volume_Å3_per_atom": 33.79, "density_g_per_cm3": 5.2, "formation_energy_eV_per_atom": -1.062, "band_gap_eV": 0.0, "magnetic_order": "none"}, "structure": {"cell": {"a": 11.057}, "sites": [["Cs", "8c", 0.25, 0.25, 0.25], ["Tl", "4a", 0, 0, 0], ["Ag", "4b", 0.5, 0.5, 0.5], ["Br", "24e", 0.254, 0, 0]], "relaxed_in": "vdW-DF-cx", "starting_structure": "a calculated one from the Materials Project", "before_relaxation": {"space_group": "Fm-3m", "cell": {"a": 11.148}, "sites": [["Cs", "8c", 0.25, 0.25, 0.25], ["Tl", "4a", 0, 0, 0], ["Ag", "4b", 0.5, 0.5, 0.5], ["Br", "24e", 0.2515, 0, 0]]}}, "notes_on_the_results": {"notes": ["Relaxed Cs₂TlAgBr₆: space group Fm-3m, 10 atoms in the primitive cell, 33.79 Å³ per atom, 5.20 g/cm³", "Neighbours: Cs has 12 Br at 3.91 Å [CsBr₁₂ cuboctahedron]. Tl has 6 Br at 2.81 Å [TlBr₆ octahedron]. Ag has 6 Br at 2.72 Å [AgBr₆ octahedron]. Br has 1 Ag at 2.72 Å, 1 Tl at 2.81 Å (Ag–Br–Tl 180°) and 4 Cs at 3.91 Å.", "Formation energy: −1.062 eV per atom, from bcc Cs (space group Im-3m), hcp Tl (space group P6_3/mmc), fcc Ag (space group Fm-3m) and solid Br₂ (space group Cmce).", "Magnetism: no moments. No lower state came from starting with parallel spins.", "Band gap (vdW-DF-cx): none, as the valence and conduction bands overlap, by at least 0.31 eV. The density of states at the Fermi level, averaged over about 0.1 eV, is 0.23 per eV per atom."]}, "run_times": {"this_calculation": ["VASP, vdW-DF-cx single point, 4 runs (10 atoms): from 38 s (4×4×4 k-mesh, light settings) to 81 s (4×4×4 k-mesh, spin-polarised, light settings) on 16 vCPUs (AMD EPYC), summing to 3.7 min.", "The learned potential PET-OMat, finite-difference Hessian to precondition DFT's relaxation, 2 runs (10 atoms): 7 to 8 s each on 4 vCPUs (Intel Xeon).", "VASP, vdW-DF-cx relaxation, 2 runs (10 atoms): 2.6 min (5×5×5 k-mesh, 3 steps) and 3.4 min (4×4×4 k-mesh, 4 steps) on 16 vCPUs (AMD EPYC).", "VASP, vdW-DF-cx single point with band energies (10 atoms, 5×5×5 k-mesh, bands at 119 k-points): 3.2 min on 16 vCPUs (AMD EPYC).", "Together these used 3.5 vCPU-hours."]}}